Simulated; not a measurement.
{"formula": "Ca2Ag6P5", "space_group": "I4/mmm", "property": "optical response and colour of a metal", "method": {"name": "r²SCAN", "program": "dft", "known_error": "In our tests on 21 metals, its reflectance near 633 nm missed the measured one by 4 percentage points in the median, but by 19 to 28 in copper, TiN and AuAl₂, and in an earlier test by 38 in VN."}, "notes": ["The spectrum is that of independent particles, without local fields or spin–orbit coupling. The free electrons' damping isn't calculated, but taken as 0.1 eV. The transitions between bands are smeared by 0.1 eV, and their lifetimes, which would smooth peaks and dips, are left out.", "A reflectance is a flat surface's at normal incidence, and the colour is that of its mirror reflection in daylight. They and ε are means over polarisations. The film is free-standing and has that mean ε, and the sunlight is AM1.5G. The sphere is far smaller than the wavelength, and a value for a range is a mean over photon energy. The dip is the lowest clear local minimum from 390 to 750 nm, and its place is only rough.", "r²SCAN puts the filled d bands of Ag too high, so any transitions from them begin too low, in a true metal by some tenths of an eV.", "The lowest plasmon is taken as the first energy at which ε₁ rises through zero with an ε₂ under 2, or under 5 if that zero is sharp. The strongest peak of energy loss can lie far higher. Over 8 eV ε₁ often grazes zero, so the plasmon can be many eV wide, and another zero could have counted. Its energy hasn't been tested against measurement."], "structure": {"cell": {"a": 4.227, "c": 27.632}, "sites": [["Ca", "4e", 0, 0, 0.1499], ["Ag", "4d", 0, 0.5, 0.25], ["Ag", "8g", 0, 0.5, 0.056], ["P", "2a", 0, 0, 0], ["P", "4e", 0, 0, 0.3061], ["P", "4e", 0, 0, 0.3858]], "relaxed_in": "r²SCAN", "starting_structure": "a guess, made by putting other elements into another crystal's structure, and relaxing or resizing it with learned potentials"}, "values": {"unscreened_plasma_energy_of_free_electrons_eV": 3.1, "least_unscreened_plasma_energy_over_polarisations_eV": 2.67, "polarisation_of_plasmon_and_onset": "across c", "lowest_plasmon_eV": 13.68, "interband_onset_eV": null, "reflectance_percent": {"450 nm": 39, "550 nm": 36, "633 nm": 34, "650 nm": 34}, "permittivity_at_633_nm": {"ε1": 5.0, "ε2": 9.3}, "dip_in_reflectance": {"wavelength_nm": 670, "reflectance_percent": 33}, "interband_ε2": {"0.5 eV": 12, "0.75 eV": 8.1, "1 eV": 11, "1.25 eV": 14, "1.5 eV": 12, "2 eV": 9.1, "3 eV": 10, "5 eV": 8.7}, "colour_CIELAB": {"L*": 66, "a*": -1, "b*": -4, "C*": 4}, "sunlight_absorbed_by_an_opaque_piece_percent": 60, "daylight_through_a_10_nm_film_percent": 43, "width_of_hyperbolic_range_eV": 0.0, "absorption_of_a_small_sphere_in_water_um2_per_um3": {"400 to 700 nm": 11, "700 to 1350 nm": 9.1}, "mean_interband_ε2_from_800_to_2500_nm": 12}, "ground_state": {"method": "r²SCAN", "program": "dft", "energy_above_hull_meV_per_atom": 117, "magnetic_order": "none"}, "notes_on_the_results": {"notes": ["The free electrons' plasma energy is 3.10 eV (3.3 across c and 2.7 along c). The plasmon is given for light polarised across c, where the crystal conducts best. That polarisation's ε₁ first rises through zero at 1.15 eV, but with an ε₂ of 5.9 that is too damped to count as a plasmon. The lowest zero that is sharp, or has little loss, is the plasmon at 13.68 eV.", "Up to 8 eV, the mean ε₂ of the transitions between bands has local peaks of 14 at 1.3 eV and 10 at 4.6 eV. For light polarised across c, the ε₂ of the transitions between bands is already over 1 at 0.3 eV, the lowest energy that is looked at, so no onset is given. A clear window, in which it stays under 1 just above the plasmon, is looked for only where the plasmon lies under 5 eV.", "At 633 nm, by axis, ε is 6.8 + 4.1i across c and 1.3 + 20i along c. Depending on the polarisation, it reflects 24% across c and 52% along c, a contrast of 28 points.", "Between 0.5 and 5 eV, a small sphere of it in water absorbs with its most prominent peak at 1.12 eV, where its cross-section for each volume is 11 μm² per μm³ and ε is −0.54 + 6.3i for the polarisation that absorbs most. By 5 eV that cross-section has risen further, to 55. The sphere's plasmon needs ε₁ near −3.5 and a small ε₂.", "From 2.74 eV to 3.76 eV, ε₁ is negative for one polarisation and positive for another, and that is the widest of several such stretches. But to count as hyperbolic it has to be larger in size than ε₂ in both, and no such range is 0.05 eV wide. Within that stretch it comes nearest at 3.28 eV, where ε is 6.9 + 8.2i across c and −3.3 + 9.9i along c."]}, "run_times": {"this_property": ["r²SCAN single point with independent-particle optics (13 atoms, 256 k-points, 128-point k-mesh for the optics, 162 bands, k·p interpolation between the k-points): 71 s on 4 vCPUs (AMD EPYC)."]}}